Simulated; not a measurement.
{"stack_from_the_bottom_up": "Al(111) | C54 TiSi2(001)", "subject": "The electrical resistance and the adhesion of a clean, sharp join of two conductors, as at the floor of a via in a chip's wiring.", "series": ["Sharp joins with Al(111) (what changes is the other conductor, and with it the match of the lattices)", "Sharp joins with C54 TiSi2(001) (what changes is the other conductor, and with it the match of the lattices)"], "method": {"structure": "Plane-wave PAW r²SCAN in our DFT code, at 0 K, with a smooth cutoff centred on 450 eV and no spin–orbit coupling. The slab has 30 atoms and 20 Å², with vacuum beyond it and a dipole correction. Its crystals share one plane lattice, at which each bulk was relaxed along the normal. Each lead's outer planes keep that bulk's spacing, and the upper ones move as one block. The rest was relaxed with 36 k-points in the plane and 0.2 eV of Gaussian smearing, without spin.", "search": "The learned potentials PET-MAD-XS and PET-MAD proposed forms, in 360 relaxations and short anneals. Those varied each crystal's translation and twin, and the number of each lead's atoms at its face (by whole formula units), which come from or go to its bulk. 2 of 2 independent searches ended within 0.01 J/m² of PET-MAD's lowest. r²SCAN relaxed 3 forms, and the lowest that kept both leads' crystals whole is given. The faces, their terminations and orientation, and the repeat were chosen, and not searched. The interfaces were kept sharp, so mixing and reaction weren't tried.", "resistance": "Landauer transmission at zero bias between two semi-infinite perfect crystals, from plane-wave PAW DFT in our DFT code, in r²SCAN, PBEsol and LAK (the meta-GGA of Lebeda, Aschebrock and Kümmel), all on one structure. The junction's potential comes from a slab of 60 atoms, with about 15 Å or more of each crystal, k-points that span 38 Å or more, a Gaussian smearing of 0.1 eV and no search for lower electronic states. Each crystal's potential comes from a bulk run of its own. The plane waves fade out smoothly around 360 eV in r²SCAN, 330 eV in PBEsol and 570 eV in LAK. The conductance per area, G, is averaged over the electrons' energies at 300 K, with the atoms at rest, and is summed over 244 inequivalent k-points in r²SCAN, on a fixed mesh of 22×22. With G₁ and G₂ the perfect crystals' ballistic conductances, the specific resistance is 1/G − (1/G₁ + 1/G₂)/2, a formula that takes the arriving electrons' directions to be randomised. 1 fΩ m² is 10⁻¹⁵ Ω m².", "adhesion": "The work of adhesion parts two materials. A bare lead is left with a perfect, pure face, for which any atoms come from or go to its bulk. Each half keeps the stack's plane lattice, and was shaken and relaxed by r²SCAN, with no search for reconstructions. The energies are single points with 84 k-points and 0.15 eV of smearing, extrapolated to none, each with a search for lower electronic states, which tries other magnetic orders in r²SCAN only. PBEsol and RPBE use r²SCAN's structures, scaled evenly to their own mean volume of the two leads."}, "checks_and_errors": {"resistance": "This method missed its lab check. On sharp joins of 27 pairs of elemental metals, the main method differed from the resistances measured in cold, mostly sputtered multilayers by a factor of 1.8 on average, with 16 too high, and several off by over threefold. A magnet counted by a quarter of the sum of its two spins' resistances. Without the 4 pairs that mix most in those samples the mean factor was 1.6. Where two pairs' measurements differ by over 75%, it ordered them rightly 83% of the time. Through a layer of h-BN it was many orders of magnitude under the one measurement, whose transferred sheet may not have been in clean contact. We found no usable measurement for a conducting liner, a residue or a compound's join. As a second code, SIESTA with TBtrans repeated 88 of our smaller junctions in PBEsol, on the same structures and by the same formula. Of those, 53 had a liner or residue, and 81 were drawn at random. It gave no result on 2 more. It hadn't finished 2 more. Our DFT code's whole resistance differed from SIESTA's by a median 1.9%, and by at most 17%.", "adhesion": "Works of adhesion missed our lab check, on 12 similar pairs, nearly all with Cu. Clean cells at 0 K differed from the measurements, most of which were made hot, by 99% of their size on average (10 too high).", "our_tests_of_these_stacks": "In 12 stacks, longer leads with refined k-points moved the resistance by under 4%, but by 9% through graphene. In eight, denser k-points moved the work by under 1%. Relaxing 4 Å more of each lead moved the work by up to 3%, and the resistance by up to 4% in six joins and by 5, 9 and 21% through three crystalline films. In 12 joins drawn at random, a search of twice the effort from another seed found a form over 0.01 J/m² lower once, by 0.02 J/m². Another orientation can change both values far more. ", "limits": "A real join is often rough, mixed or contaminated. A small repeat has no widely spaced misfit dislocations, and fixes the crystals' orientation and strain."}, "layers_in_r²SCAN": {"lower Al": {"crystal": "fcc", "surface_cells": 3, "principal_strains_in_the_plane_percent": [-1.2, -1.5], "strain_along_the_normal_percent": 1.0}, "upper TiSi2": {"crystal": "C54", "axes_of_its_indices_A": [4.8, 8.2, 8.5], "surface_cells": 1, "principal_strains_in_the_plane_percent": [1.5, 1.2], "strain_along_the_normal_percent": -0.3, "least_angle_between_its_closest_rows_and_those_of_the_crystal_below_deg": 0}, "atoms_added_to_the_lower_and_the_upper_lead's_perfect_face": [0, 0]}, "resistance": {"by_method": {"r²SCAN": {"specific_resistance_fOhm_m2": 1.48, "conductance_per_fOhm_m2": 0.3589, "perfect_crystal's_ballistic_conductance_per_fOhm_m2": {"lower Al": 1.43, "upper TiSi2": 0.52}, "percent_of_channels_reflected": {"lower Al": 74.9, "upper TiSi2": 31.0}, "percent_that_must_reflect_for_want_of_a_channel_at_the_same_wavevector_of_this_cell": {"lower Al": 64.0, "upper TiSi2": 0.0}, "change_in_the_resistance_on_every_other_k_point_percent": 0.1}, "PBEsol": {"specific_resistance_fOhm_m2": 1.46, "conductance_per_fOhm_m2": 0.3646, "perfect_crystal's_ballistic_conductance_per_fOhm_m2": {"lower Al": 1.5, "upper TiSi2": 0.525}, "percent_of_channels_reflected": {"lower Al": 75.8, "upper TiSi2": 30.5}, "percent_that_must_reflect_for_want_of_a_channel_at_the_same_wavevector_of_this_cell": {"lower Al": 65.0, "upper TiSi2": 0.0}, "change_in_the_resistance_on_every_other_k_point_percent": -1.5}, "LAK": {"specific_resistance_fOhm_m2": 1.47, "conductance_per_fOhm_m2": 0.3599, "perfect_crystal's_ballistic_conductance_per_fOhm_m2": {"lower Al": 1.4, "upper TiSi2": 0.523}, "percent_of_channels_reflected": {"lower Al": 74.3, "upper TiSi2": 31.2}, "percent_that_must_reflect_for_want_of_a_channel_at_the_same_wavevector_of_this_cell": {"lower Al": 63.0, "upper TiSi2": 0.0}, "change_in_the_resistance_on_every_other_k_point_percent": 0.6}}, "range_across_methods_as_percent_of_their_mean": 1.2, "what_it_adds_to_a_via_of_10_by_10_nm_in_r²SCAN_ohm": 14.8, "specific_resistance_if_the_join_scattered_every_electron_at_random_from_r²SCAN's_leads_fOhm_m2": 1.31}, "adhesion": {"lower Al | upper TiSi2": {"work_of_adhesion_J_m2": {"r²SCAN": 2.38, "PBEsol": 2.59, "RPBE": 2.0}, "work_functions_of_the_parted_faces_in_r²SCAN_eV": {"lower half": 4.09, "upper half": 3.67}}}, "with_copper_for_comparison": {"Cu(111) | Al(111)": {"specific_resistance_fOhm_m2": {"r²SCAN": 0.381, "PBEsol": 0.328, "LAK": 0.408}, "work_of_adhesion_J_m2": {"r²SCAN": 2.55, "PBEsol": 2.68, "RPBE": 1.96}}, "Cu(111) | C54 TiSi2(001)": {"specific_resistance_fOhm_m2": {"r²SCAN": 1.87, "PBEsol": 1.87, "LAK": 1.88}, "work_of_adhesion_J_m2": {"r²SCAN": 2.52, "PBEsol": 2.77, "RPBE": 1.93}}}, "bonds_and_charges_in_r²SCAN": {"lower Al | upper TiSi2": {"spacing_of_the_two_first_layers_A": 2.19, "their_ranges_of_heights_A": [0.01, 0.09], "pairs_of_the_two_materials": {"Al-Si": {"shortest_A": 2.67, "within_2.78_A": {"per_nm2": 29.7, "mean_A": 2.7}}, "Al-Ti": {"shortest_A": 2.75, "within_3.19_A": {"per_nm2": 14.9, "mean_A": 2.76}}}, "atoms_at_the_interface": {"lower Al": {"Al": {"atoms": 3}}, "upper TiSi2": {"Ti": {"atoms": 1}, "Si": {"atoms": 2}}}}, "the leads' deeper relaxed planes": {"lower Al": {"Al": {"atoms": 6}}, "upper TiSi2": {"Ti": {"atoms": 2}, "Si": {"atoms": 4}}}}, "notes": ["r²SCAN found moments of up to 0.3 μB in the upper half, counting the slab's far faces. The other methods' single points lost them, so those moments may be an artefact of r²SCAN."], "structure": {"about": "The relaxed slab. Its first 6 atoms and its next 6 are perfect crystal, which the lower and the upper lead continue.", "cell_A": [[4.8356, 0.0, 0.0], [-2.4178, 4.1755, 0.0], [0.0, 0.0, 34.0]], "atoms_A": [["Al", -0.81, 1.392, 8.83], ["Al", 1.608, 0.0, 8.83], ["Al", 1.608, 2.784, 8.83], ["Al", 3.218, 2.784, 6.5], ["Al", 0.801, 1.392, 6.5], ["Al", 3.218, 0.0, 6.5], ["Ti", 1.184, 0.647, 24.413], ["Si", 3.601, 2.006, 24.413], ["Si", 1.184, 3.463, 24.413], ["Ti", -0.025, 2.734, 26.536], ["Si", 2.392, 1.376, 26.536], ["Si", 2.392, 4.093, 26.536], ["Al", -0.81, 1.416, 15.81], ["Al", 1.616, 0.011, 15.825], ["Al", 1.591, 2.808, 15.824], ["Al", 3.213, 2.787, 13.487], ["Al", 0.806, 1.388, 13.482], ["Al", 3.22, 0.006, 13.49], ["Al", 4.832, -0.003, 11.149], ["Al", -0.002, 2.781, 11.162], ["Al", 2.418, 1.391, 11.147], ["Ti", -0.014, 2.77, 18.065], ["Si", 2.379, 1.415, 17.981], ["Si", -2.405, 4.145, 17.979], ["Ti", 3.597, 0.654, 20.131], ["Si", 1.188, 2.007, 20.158], ["Si", -1.24, 3.486, 20.161], ["Ti", 2.395, 2.74, 22.287], ["Si", -0.028, 1.391, 22.269], ["Si", -0.022, 4.087, 22.27]]}, "run_times": ["r²SCAN relaxation of a bulk crystal, in our DFT code (1 atoms): 4 s on 8 vCPUs (AMD EPYC).", "r²SCAN relaxation of a bulk crystal, in our DFT code (6 atoms): 24 s on 16 vCPUs (AMD EPYC).", "r²SCAN relaxation of the bulk crystals on their common plane lattice, in our DFT code (6 atoms): 34 s on 16 vCPUs (Intel Xeon 6975P-C).", "search for the stack's forms with the learned potentials PET-MAD-XS and PET-MAD, 2 runs (30 atoms): 189 to 218 s each on 16 vCPUs (AMD EPYC).", "r²SCAN relaxation of the stack, in our DFT code, 3 runs (30 atoms): 32 to 70 s each on 16 vCPUs (AMD EPYC, Intel Xeon, Intel Xeon 6975P-C).", "r²SCAN single point, in our DFT code, 3 runs (15 to 30 atoms): 73 to 260 s each on 16 vCPUs (AMD EPYC, Intel Xeon, Intel Xeon 6975P-C).", "r²SCAN relaxation of one of the parted halves, in our DFT code, 2 runs (15 atoms): 16 to 27 s each on 16 vCPUs (AMD EPYC, Intel Xeon).", "PBEsol relaxation of a bulk crystal, in our DFT code (1 atoms): 4 s on 8 vCPUs (AMD EPYC).", "PBEsol relaxation of a bulk crystal, in our DFT code (6 atoms): 32 s on 16 vCPUs (AMD EPYC).", "PBEsol single point, in our DFT code, 3 runs (15 to 30 atoms): 40 to 65 s each on 16 vCPUs (AMD EPYC, AMD EPYC 9755, Intel Xeon).", "RPBE relaxation of a bulk crystal, in our DFT code (1 atoms): 5 s on 8 vCPUs (AMD EPYC).", "RPBE relaxation of a bulk crystal, in our DFT code (6 atoms): 37 s on 16 vCPUs (AMD EPYC).", "RPBE single point, in our DFT code, 3 runs (15 to 30 atoms): 20 to 129 s each on 16 vCPUs (AMD EPYC, Intel Xeon, Intel Xeon 6975P-C).", "r²SCAN transmission in our DFT code (60 atoms): 161 s on 16 vCPUs (AMD EPYC).", "PBEsol transmission in our DFT code (60 atoms): 290 s on 16 vCPUs (AMD EPYC 9755).", "LAK transmission in our DFT code (60 atoms): 438 s on 16 vCPUs (Intel Xeon)."]}